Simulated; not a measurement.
{"material": "amorphous Ta₇₅Ba₂₅ oxide", "family": "amorphous high-κ oxides", "design": {"base": "Ta", "second": "Ba", "second_percent": 25, "third": null, "third_percent": 0, "fourth": null, "fourth_percent": 0, "nitrogen": 0}, "nominal_atomic_percent": {"Ba": 8.0, "O": 68.0, "Ta": 24.0}, "method": "One cell of this glass, which learned potentials quenched from the melt and DFT then relaxed. One cell's values scatter about the glass's. Springs kept the hot anions from pairing. So fast a quench leaves more disorder than a real glass has, and the composition may really crystallise or unmix. VASP then calculated the cells in r²SCAN+rVV10 at one k-point, without spin. A cell counts as relaxed if no force is over 0.15 eV/Å. A learned potential proposes how the ions follow a strain or a field, and directions in which it slides are pinned. That can leave one cell's modulus a fifth too high. The moduli are Voigt's averages, an upper bound. Neighbours are counted within 1.32 times the cation's usual distance to its three nearest anions, and their means are over the cations. The mean bond length averages each kind of bond's median. The formation energy is from the elements' crystals and molecules, whose runs had their own cutoff and k-meshes, with no correction. The electrons' responses are plain r²SCAN's. The spectrum is of independent electrons on a finer mesh, with the empty bands raised by HSE06's shift. Tauc's line is fitted where α is 30,000 to 200,000 per cm, and no gap is given where it ends well below the cells' lowest transitions. The index is at 633 nm, from ε∞ in a finite field, with that spectrum's dispersion.", "check_against_measurements": {"summary": "Against measurements on dense films and bulk glasses of oxides and oxynitrides, this method's mean error, and its root-mean-square error in a change, were: density 1% low and 5% (45 cases); Young's modulus 18% low and 21% (29 cases); index 1% high and 3% (34 cases); dielectric constant κ 3% low and 37% (76 cases); Tauc gap 13% low and 23% (31 cases, and 1 with no value). Over amorphous materials of all sorts, they were 1% high and 2% for 50 bond lengths, and 1% high and 13% for 53 coordination numbers. No formation energy or thermal conductivity was compared.", "properties": {"density": {"bar": "met", "least_change_taken_as_resolved": "12%"}, "Young's modulus": {"bar": "missed, with an error in a change of 21% (23% among films), against a bar of 11% and 64% for predicting no change", "least_change_taken_as_resolved": "26%"}, "refractive index": {"bar": "missed, with an error in a change of 4.1% among films, against a bar of 3.5% and 19% for predicting no change", "least_change_taken_as_resolved": "7%"}, "dielectric constant κ": {"bar": "missed, with an error in a change of 37% (45% among films), against a bar of 15% and 90% for predicting no change", "least_change_taken_as_resolved": "57%"}, "Tauc gap": {"bar": "missed, with an error in a change of 23%, against a bar of 9% and 39% for predicting no change", "least_change_taken_as_resolved": "26%"}, "mean bond length": {"bar": "missed, with an error in a change of 2.7% among films, against a bar of 2% and 22% for predicting no change", "least_change_taken_as_resolved": "4%"}, "mean coordination number": {"bar": "missed, with an error in a change of 13% (15% among films), against a bar of 10% and 69% for predicting no change", "least_change_taken_as_resolved": "17%"}}}, "atoms_in_the_cell": {"Ba": 8, "O": 68, "Ta": 24}, "density_g_per_cm3": 6.768, "youngs_modulus_gpa": 60.942, "mean_coordination": 6.281, "mean_bond_length_angstrom": 2.263, "formation_energy_ev_per_atom": -3.132, "static_dielectric_constant": 13.256, "refractive_index": 1.928, "tauc_gap_ev": 4.985, "bulk_modulus_gpa": 49.605, "shear_modulus_gpa": 23.525, "electronic_dielectric_constant": 3.591, "hse06_gap_between_levels_at_gamma_ev": 4.763, "failures": [], "structure_from_the_learned_potential": {"cubic_cell_side_angstrom": 11.806, "positions_angstrom": {"Ba": [[2.079, 11.691, 1.666], [5.143, 2.033, 3.984], [9.874, 10.789, 1.202], [0.585, 5.543, 6.199], [8.277, 11.237, 6.638], [9.29, 5.022, 9.803], [1.189, 7.795, 10.27], [4.861, 5.052, 7.597]], "O": [[5.066, 11.673, 10.614], [1.128, 2.84, 5.632], [10.885, 4.542, 0.665], [0.739, 4.704, 3.438], [0.433, 6.919, 1.479], [2.921, 9.852, 11.788], [11.237, 7.739, 3.889], [5.12, 4.666, 3.156], [2.84, 5.181, 1.832], [0.448, 9.615, 1.608], [9.447, 2.589, 11.023], [6.431, 7.409, 9.109], [7.478, 4.227, 0.086], [10.963, 9.924, 8.347], [7.204, 6.183, 2.251], [3.099, 5.412, 5.149], [5.14, 5.925, 0.474], [8.349, 1.192, 4.374], [1.76, 0.984, 8.063], [7.61, 4.586, 7.689], [8.451, 8.938, 8.006], [4.185, 2.762, 6.455], [5.865, 0.323, 5.902], [0.319, 0.748, 3.6], [6.412, 9.018, 1.185], [4.449, 0.998, 1.432], [0.465, 2.881, 10.533], [6.388, 9.806, 9.653], [1.464, 10.521, 9.539], [9.547, 2.213, 1.726], [10.661, 2.899, 4.12], [0.687, 2.869, 1.648], [6.07, 9.631, 6.916], [7.665, 0.413, 9.034], [9.758, 6.218, 7.099], [11.523, 11.652, 6.412], [1.164, 9.841, 4.219], [8.982, 6.589, 4.584], [2.499, 7.491, 3.183], [6.711, 6.575, 6.057], [0.36, 7.604, 7.69], [11.583, 0.67, 0.413], [7.464, 8.876, 4.689], [4.109, 10.63, 8.176], [3.292, 3.128, 10.849], [7.228, 3.008, 2.289], [0.346, 5.303, 9.174], [4.481, 9.689, 4.955], [10.928, 0.763, 9.234], [8.06, 7.243, 11.335], [2.611, 2.261, 3.465], [5.032, 7.242, 4.004], [4.558, 7.657, 6.99], [2.828, 0.642, 11.023], [3.064, 0.379, 5.821], [8.2, 4.027, 4.894], [4.859, 3.467, 0.772], [10.083, 10.463, 3.94], [7.929, 0.411, 0.374], [1.607, 5.059, 11.615], [3.296, 5.46, 9.976], [2.243, 3.658, 7.99], [10.043, 8.875, 5.958], [9.066, 8.486, 2.277], [3.68, 8.657, 9.655], [6.384, 1.88, 11.092], [9.859, 7.629, 9.577], [8.471, 10.047, 10.828]], "Ta": [[6.256, 4.693, 1.565], [7.622, 7.762, 1.278], [8.0, 8.512, 9.756], [3.228, 10.696, 10.251], [8.009, 2.362, 0.413], [0.64, 5.067, 1.518], [4.467, 1.61, 11.554], [11.667, 11.087, 4.644], [1.637, 4.151, 9.705], [2.503, 2.077, 6.706], [5.791, 8.258, 5.422], [0.237, 11.549, 8.378], [8.889, 2.714, 3.65], [8.226, 5.474, 6.202], [10.425, 8.2, 7.767], [0.833, 8.325, 2.839], [11.187, 2.409, 0.208], [0.876, 2.731, 3.676], [9.344, 8.324, 4.271], [3.685, 5.983, 3.559], [3.634, 4.841, 0.017], [7.05, 11.513, 10.52], [5.138, 8.709, 8.501], [4.51, 11.018, 6.306]]}}, "structure_relaxed_by_dft": {"cubic_cell_side_angstrom": 11.701, "positions_angstrom": {"Ba": [[2.178, 11.525, 1.768], [5.183, 1.988, 3.953], [9.829, 10.737, 1.177], [0.672, 5.566, 6.152], [8.211, 11.159, 6.586], [9.296, 4.954, 9.712], [1.092, 7.771, 10.333], [4.899, 4.931, 7.577]], "O": [[4.974, 11.566, 10.499], [1.061, 2.843, 5.611], [10.782, 4.468, 0.657], [0.747, 4.664, 3.436], [0.418, 6.866, 1.427], [2.892, 9.72, 0.007], [11.118, 7.629, 3.845], [5.129, 4.588, 3.13], [2.818, 5.1, 1.813], [0.46, 9.535, 1.589], [9.383, 2.503, 10.903], [6.306, 7.27, 9.04], [7.423, 4.181, 0.032], [10.744, 9.936, 8.297], [7.163, 6.165, 2.222], [3.161, 5.314, 5.143], [5.109, 5.919, 0.459], [8.227, 1.139, 4.321], [1.761, 1.017, 8.045], [7.614, 4.524, 7.61], [8.324, 8.764, 7.876], [4.186, 2.674, 6.425], [5.785, 0.347, 5.933], [0.346, 0.699, 3.59], [6.241, 8.951, 1.113], [4.489, 1.001, 1.441], [0.489, 2.881, 10.393], [6.285, 9.67, 9.562], [1.343, 10.454, 9.534], [9.502, 2.124, 1.687], [10.582, 2.819, 4.091], [0.735, 2.831, 1.632], [5.96, 9.532, 6.887], [7.624, 0.373, 8.956], [9.723, 6.215, 7.008], [11.408, 11.623, 6.381], [1.157, 9.701, 4.241], [8.868, 6.577, 4.528], [2.472, 7.373, 3.18], [6.647, 6.505, 6.001], [0.412, 7.664, 7.637], [11.589, 0.629, 0.379], [7.398, 8.854, 4.683], [3.986, 10.509, 8.133], [3.289, 3.129, 10.669], [7.2, 2.977, 2.23], [0.325, 5.313, 9.043], [4.444, 9.622, 4.869], [10.773, 0.879, 9.172], [7.971, 7.106, 11.212], [2.64, 2.217, 3.543], [5.022, 7.178, 3.914], [4.458, 7.557, 6.899], [2.768, 0.645, 11.006], [2.951, 0.32, 5.755], [8.132, 3.985, 4.812], [4.834, 3.456, 0.729], [9.959, 10.404, 3.85], [7.789, 0.366, 0.41], [1.589, 5.031, 11.486], [3.266, 5.466, 9.847], [2.24, 3.692, 7.842], [10.049, 8.907, 5.869], [8.954, 8.458, 2.231], [3.539, 8.55, 9.571], [6.336, 1.852, 10.914], [9.8, 7.591, 9.507], [8.354, 9.894, 10.766]], "Ta": [[6.24, 4.675, 1.519], [7.508, 7.744, 1.221], [7.892, 8.374, 9.652], [3.141, 10.605, 10.17], [7.935, 2.311, 0.384], [0.646, 5.014, 1.516], [4.424, 1.61, 11.447], [11.542, 10.951, 4.644], [1.636, 4.166, 9.562], [2.474, 2.053, 6.622], [5.718, 8.176, 5.377], [0.18, 11.521, 8.346], [8.824, 2.646, 3.589], [8.192, 5.437, 6.108], [10.348, 8.17, 7.69], [0.828, 8.238, 2.829], [11.132, 2.357, 0.176], [0.883, 2.683, 3.66], [9.248, 8.323, 4.209], [3.692, 5.883, 3.529], [3.609, 4.829, 11.682], [6.953, 11.375, 10.426], [5.012, 8.581, 8.443], [4.434, 10.908, 6.268]]}}, "run_times": ["melt and quench on the learned potential PET-MAD-S 1.6 (with VASP's single points, to correct its pressure), 6 runs (100 atoms): 7,286 to 10,994 s each on 4 vCPUs (AMD EPYC).", "r²SCAN+rVV10 relaxation in VASP, 6 runs (100 atoms): 743 to 3,714 s each on 16 vCPUs (AMD EPYC, Intel Xeon).", "r²SCAN response to a field in VASP, 4 runs (100 atoms): 1,160 to 3,795 s each on 16 vCPUs (AMD EPYC, Intel Xeon).", "r²SCAN+rVV10 force constants in VASP, 4 runs (100 atoms): 911 to 1,500 s each on 16 vCPUs (AMD EPYC, Intel Xeon).", "r²SCAN+rVV10 elastic constants in VASP, 6 runs (100 atoms): 842 to 1,855 s each on 16 vCPUs (AMD EPYC, Intel Xeon).", "HSE06 levels in VASP, 4 runs (100 atoms): 293 to 529 s each on 16 vCPUs (AMD EPYC, Intel Xeon).", "r²SCAN optical spectrum in VASP, 4 runs (100 atoms): 1,030 to 1,357 s each on 16 vCPUs (AMD EPYC)."]}